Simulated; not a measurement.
{"formula": "Pb2Bi2Se2S3", "space_group": "P-3m1", "property": "Bader charges", "method": {"name": "r²SCAN+rVV10, with Bader's analysis of the density", "program": "our DFT code", "known_error": "In our tests on over 100 crystals, our DFT code's and VASP's mean charges of an element differed by 0.01 e in the median, and by about 0.3 e at most, in perchlorates, where our DFT code's match a calculation with all the electrons."}, "notes": ["A Bader charge is not an oxidation state: in a salt it's usually smaller, and in an alloy it also counts how the atoms share the space.", "Our own script averages the atoms' charges, and gives any maximum of the density on a bond between two like atoms of a non-metal or metalloid to those atoms.", "The values leave out spin–orbit coupling.", "The remaining notes are on the crystal's structure and ground state.", "The ground state's two gaps alone don't show whether spin–orbit coupling has inverted the bands.", "Without spin–orbit coupling, the gap in r²SCAN+rVV10 of a compound of Pb, Bi or Po can be far wider than the real one, as it is in PbTe and Bi₂Te₃.", "With spin–orbit coupling a gap in r²SCAN+rVV10 is usually too narrow, unless the bands are inverted, so it needn't be nearer the real one than the gap without."], "values": {"mean_charges_e": {"Pb": 1.05, "Bi": 1.17, "Se": -0.66, "S": -1.04}, "mean_basin_volumes_Å3": {"Pb": 24.1, "Bi": 23.8, "Se": 33.6, "S": 27.4}}, "structure": {"cell": {"a": 4.138, "c": 16.522}, "sites": [["Pb", "2d", "1/3", "2/3", 0.1061], ["Bi", "2c", 0, 0, 0.3208], ["Se", "2d", "1/3", "2/3", 0.4144], ["S", "1a", 0, 0, 0], ["S", "2d", "1/3", "2/3", 0.789]], "relaxed_in": "r²SCAN+rVV10", "starting_structure": "a guess, made by putting other elements into another crystal's structure, and relaxing or resizing it with learned potentials"}, "ground_state": {"method": "r²SCAN+rVV10", "program": "our DFT code", "energy_above_hull_meV_per_atom": 4, "magnetic_order": "none"}, "run_times": {"this_property": ["Our DFT code, r²SCAN+rVV10 single point with Bader charges (9 atoms, 225 k-points): 26 s on 4 vCPUs (Intel Xeon)."]}}